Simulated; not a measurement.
{"series": "Permittivity and gap: anatase TiO₂ with n times 1 Mg for Ti and 2 Sb for Ti, in the lowest arrangement found, stress-free", "what_changes": "the share", "about": "These values are gathered from the members' own records, and the series may have further members that aren't given here. A pair of members is compared in the methods that have both. The methods disagree on it if two put it in opposite orders, each by more than any stated margin, and it's otherwise too close to tell if one is within that margin. Signs are counted likewise. A percentage is null where the mean size is within the margin. Agreement between methods doesn't show that they're right.", "quantities": [{"quantity": "1000 over the mean static permittivity", "methods_and_checks": [{"for": ["n = 0"], "about": "DFT in VASP at 0 K, in small ordered cells, from structures that the learned potential PET-MAD proposed. Each functional has its own relaxations. A ferroelectric cell's permittivity is that of one frozen domain. So a dopant or strain that makes it more polar can lower it here, and yet raise it at room temperature, by bringing the Curie point nearer. No such permittivity has a check against measurements. Of the checks against measurements that bear on such cells, r²SCAN+rVV10 passed 1 and missed 2, as the members' records say."}, {"for": ["n = 1 in 16 formula units, Ti₁₃MgSb₂O₃₂", "n = 1 in 8 formula units, Ti₅MgSb₂O₁₆", "n = 2 in 12 formula units, Ti₆Mg₂Sb₄O₂₄", "n = 4 in 12 formula units, Mg₄Sb₈O₂₄"], "about": "DFT in VASP at 0 K, in small ordered cells, from structures that the learned potential PET-MAD proposed. Each functional has its own relaxations. A ferroelectric cell's permittivity is that of one frozen domain. So a dopant or strain that makes it more polar can lower it here, and yet raise it at room temperature, by bringing the Curie point nearer. No such permittivity has a check against measurements. Of the checks against measurements that bear on such cells, r²SCAN+rVV10 passed 1 and missed 3, as the members' records say. It missed the check of changes with doping and alloying. A doped cell is one arrangement in one shape of cell, either of which can decide the sign of a change."}], "members": [{"member": "n = 0", "r²SCAN+rVV10": 21.0, "PBEsol": 19.3, "LDA": 22.4}, {"member": "n = 1 in 16 formula units, Ti₁₃MgSb₂O₃₂", "note": "By formal charges, its ions' shifts give a polarisation in µC/cm² of 1.5 in r²SCAN+rVV10, 1.7 in PBEsol and 1.6 in the LDA.", "r²SCAN+rVV10": 26.7, "PBEsol": 24.1, "LDA": 28.9}, {"member": "n = 1 in 8 formula units, Ti₅MgSb₂O₁₆", "note": "By formal charges, its ions' shifts give a polarisation in µC/cm² of 1.3 in r²SCAN+rVV10, 1.3 in PBEsol and 1.3 in the LDA.", "r²SCAN+rVV10": 39.6, "PBEsol": 36.5, "LDA": 42.6}, {"member": "n = 2 in 12 formula units, Ti₆Mg₂Sb₄O₂₄", "note": "As the cell repeats, its added Mg and Sb atoms form endless sheets of sites under 4 Å apart.", "r²SCAN+rVV10": 46.6, "PBEsol": 42.2, "LDA": 49.2}, {"member": "n = 4 in 12 formula units, Mg₄Sb₈O₂₄", "note": "As the cell repeats, its added Sb and Mg atoms form an endless network of sites under 4 Å apart. By formal charges, its ions' shifts give a polarisation in µC/cm² of 2.4 in r²SCAN+rVV10, 2.5 in PBEsol and 2.4 in the LDA. Its own record lists a doubt.", "r²SCAN+rVV10": 111.7, "PBEsol": 104.2, "LDA": 109.4}], "agreement": {"margin": 0.8, "all methods": {"on_each_member's_sign": {"agree": 5, "disagree": 0}, "on_each_pair's_order": {"agree": 10, "disagree": 0}}, "PBEsol against r²SCAN+rVV10": {"on_each_member's_sign": {"agree": 5, "disagree": 0}, "on_each_pair's_order": {"agree": 10, "disagree": 0}, "mean_difference": -3.86, "mean_absolute_difference_as_percent_of_the_mean_size": 7.9, "mean_absolute_difference_in_changes_between_members_as_percent_of_their_mean_size": 6.7}, "LDA against r²SCAN+rVV10": {"on_each_member's_sign": {"agree": 5, "disagree": 0}, "on_each_pair's_order": {"agree": 10, "disagree": 0}, "mean_difference": 1.38, "mean_absolute_difference_as_percent_of_the_mean_size": 4.7, "mean_absolute_difference_in_changes_between_members_as_percent_of_their_mean_size": 5.9}}}, {"quantity": "the permittivity between fields of ±1 MV/cm along the most polarisable axis", "methods_and_checks": [{"for": ["n = 0"], "about": "DFT in VASP at 0 K, in small ordered cells, from structures that the learned potential PET-MAD proposed. Each functional has its own relaxations. Of the checks against measurements that bear on such cells, r²SCAN+rVV10 passed none and missed 1, as the members' records say."}, {"for": ["n = 1 in 16 formula units, Ti₁₃MgSb₂O₃₂", "n = 1 in 8 formula units, Ti₅MgSb₂O₁₆", "n = 2 in 12 formula units, Ti₆Mg₂Sb₄O₂₄", "n = 4 in 12 formula units, Mg₄Sb₈O₂₄"], "about": "DFT in VASP at 0 K, in small ordered cells, from structures that the learned potential PET-MAD proposed. Each functional has its own relaxations. Of the checks against measurements that bear on such cells, r²SCAN+rVV10 passed none and missed 1, as the members' records say. A doped cell is one arrangement in one shape of cell, either of which can decide the sign of a change."}], "members": [{"member": "n = 0", "r²SCAN+rVV10": 57.3, "PBEsol": 62.6, "LDA": 53.1}, {"member": "n = 1 in 16 formula units, Ti₁₃MgSb₂O₃₂", "r²SCAN+rVV10": 44.3, "PBEsol": 49.3, "LDA": 40.6}, {"member": "n = 1 in 8 formula units, Ti₅MgSb₂O₁₆", "r²SCAN+rVV10": 29.4, "PBEsol": 32.1, "LDA": 26.9}, {"member": "n = 2 in 12 formula units, Ti₆Mg₂Sb₄O₂₄", "note": "As the cell repeats, its added Mg and Sb atoms form endless sheets of sites under 4 Å apart.", "r²SCAN+rVV10": 30.8, "PBEsol": 35.2, "LDA": 28.0}, {"member": "n = 4 in 12 formula units, Mg₄Sb₈O₂₄", "note": "As the cell repeats, its added Sb and Mg atoms form an endless network of sites under 4 Å apart. Its own record lists a doubt.", "r²SCAN+rVV10": 9.47, "PBEsol": 10.3, "LDA": 9.7}], "agreement": {"margin": 1.6, "all methods": {"on_each_member's_sign": {"agree": 5, "disagree": 0}, "on_each_pair's_order": {"agree": 9, "disagree": 0, "too_close_to_tell": 1}}, "PBEsol against r²SCAN+rVV10": {"on_each_member's_sign": {"agree": 5, "disagree": 0}, "on_each_pair's_order": {"agree": 9, "disagree": 0, "too_close_to_tell": 1}, "mean_difference": 3.65, "mean_absolute_difference_as_percent_of_the_mean_size": 10.6, "mean_absolute_difference_in_changes_between_members_as_percent_of_their_mean_size": 10.2}, "LDA against r²SCAN+rVV10": {"on_each_member's_sign": {"agree": 5, "disagree": 0}, "on_each_pair's_order": {"agree": 9, "disagree": 0, "too_close_to_tell": 1}, "mean_difference": -2.59, "mean_absolute_difference_as_percent_of_the_mean_size": 7.8, "mean_absolute_difference_in_changes_between_members_as_percent_of_their_mean_size": 9.1}}}, {"quantity": "the gap, in eV", "methods_and_checks": [{"for": ["n = 0"], "about": "DFT in VASP at 0 K, in small ordered cells, from structures that the learned potential PET-MAD proposed. Each functional has its own relaxations, but for the hybrids and any G₀W₀, which are on the r²SCAN+rVV10 structures. Of the checks against measurements that bear on such cells, HSE06 passed 1 and missed none, as the members' records say."}, {"for": ["n = 1 in 16 formula units, Ti₁₃MgSb₂O₃₂", "n = 1 in 8 formula units, Ti₅MgSb₂O₁₆", "n = 2 in 12 formula units, Ti₆Mg₂Sb₄O₂₄", "n = 4 in 12 formula units, Mg₄Sb₈O₂₄"], "about": "DFT in VASP at 0 K, in small ordered cells, from structures that the learned potential PET-MAD proposed. Each functional has its own relaxations, but for the hybrids and any G₀W₀, which are on the r²SCAN+rVV10 structures. Of the checks against measurements that bear on such cells, HSE06 passed 1 and missed none, as the members' records say. A doped cell is one arrangement in one shape of cell, either of which can decide the sign of a change."}], "members": [{"member": "n = 0", "r²SCAN+rVV10": 2.55, "PBEsol": 2.14, "LDA": 2.11, "HSE06": 3.69, "dielectric-dependent hybrid": 3.5, "G₀W₀": 3.91}, {"member": "n = 1 in 16 formula units, Ti₁₃MgSb₂O₃₂", "r²SCAN+rVV10": 2.75, "PBEsol": 2.36, "LDA": 2.35, "HSE06": 3.94, "dielectric-dependent hybrid": 3.91}, {"member": "n = 1 in 8 formula units, Ti₅MgSb₂O₁₆", "r²SCAN+rVV10": 2.77, "PBEsol": 2.38, "LDA": 2.38, "HSE06": 3.97, "dielectric-dependent hybrid": 4.14}, {"member": "n = 2 in 12 formula units, Ti₆Mg₂Sb₄O₂₄", "note": "As the cell repeats, its added Mg and Sb atoms form endless sheets of sites under 4 Å apart.", "r²SCAN+rVV10": 3.38, "PBEsol": 2.97, "LDA": 2.98, "HSE06": 4.64, "dielectric-dependent hybrid": 4.95}, {"member": "n = 4 in 12 formula units, Mg₄Sb₈O₂₄", "note": "As the cell repeats, its added Sb and Mg atoms form an endless network of sites under 4 Å apart. Its own record lists a doubt.", "r²SCAN+rVV10": 1.7, "PBEsol": 0.95, "LDA": 1.14, "HSE06": 2.81, "dielectric-dependent hybrid": 3.6}], "agreement": {"margin": 0.02, "all methods": {"on_each_member's_sign": {"agree": 5, "disagree": 0}, "on_each_pair's_order": {"agree": 8, "disagree": 1, "too_close_to_tell": 1}}, "PBEsol against r²SCAN+rVV10": {"on_each_member's_sign": {"agree": 5, "disagree": 0}, "on_each_pair's_order": {"agree": 9, "disagree": 0, "too_close_to_tell": 1}, "mean_difference": -0.47, "mean_absolute_difference_as_percent_of_the_mean_size": 17.9, "mean_absolute_difference_in_changes_between_members_as_percent_of_their_mean_size": 20.7}, "LDA against r²SCAN+rVV10": {"on_each_member's_sign": {"agree": 5, "disagree": 0}, "on_each_pair's_order": {"agree": 9, "disagree": 0, "too_close_to_tell": 1}, "mean_difference": -0.438, "mean_absolute_difference_as_percent_of_the_mean_size": 16.7, "mean_absolute_difference_in_changes_between_members_as_percent_of_their_mean_size": 10.6}, "HSE06 against r²SCAN+rVV10": {"on_each_member's_sign": {"agree": 5, "disagree": 0}, "on_each_pair's_order": {"agree": 9, "disagree": 0, "too_close_to_tell": 1}, "mean_difference": 1.18, "mean_absolute_difference_as_percent_of_the_mean_size": 44.9, "mean_absolute_difference_in_changes_between_members_as_percent_of_their_mean_size": 10.1}, "dielectric-dependent hybrid against r²SCAN+rVV10": {"on_each_member's_sign": {"agree": 5, "disagree": 0}, "on_each_pair's_order": {"agree": 8, "disagree": 1, "too_close_to_tell": 1}, "mean_difference": 1.39, "mean_absolute_difference_as_percent_of_the_mean_size": 52.9, "mean_absolute_difference_in_changes_between_members_as_percent_of_their_mean_size": 64.5}}}]}